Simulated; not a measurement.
{"formula": "ScPO4", "space_group": "I4_1/amd", "property": "point defect", "of": {"defect": "interstitial O"}, "method": {"name": "HSE06 supercell at one k-point, with the atoms held where r²SCAN left them after a search in PBEsol, and corrected for its size", "program": "VASP 6.6.1, with our DFT code for the band gap and the permittivities, and pydefect 0.10.1 for the correction"}, "notes": ["Charges from +2 to −2 were calculated, in a supercell of 96 atoms whose images lie 11.0 Å apart. There, at one mean-value k-point, away from Γ, VASP relaxed 16 defect structures with PBEsol, and then, with r²SCAN, the best at each charge that the defect held. A relaxation stops, often at its first step in the second functional, once it is predicted to gain under 4 meV more in the first or 8 meV in the second, and that gain is counted. One that runs out of steps may have up to 50 meV left. The size correction (after Kumagai and Oba) uses a static permittivity of 10.2 to 12.7 by axis.", "Each charge's spin was chosen at a k-point that splits degenerate levels, and in PBEsol unless another came close there, so a higher one may be the true one. Only its likeliest places were calculated, so a lower one may have been missed. Only the nearest neighbours are listed, so longer bonds may be left out.", "The remaining notes are on the crystal's structure and ground state.", "The gap in r²SCAN is typically 20 to 30% too narrow, by our tests."], "caution": "Some of these results are doubtful; see the notes after them.", "values": {"host_band_gap_eV": 6.7, "stable_charges": [1, 0, -2], "transition_levels": [{"charges": "+1/0", "above_valence_band_eV": 1.03, "below_conduction_band_eV": 5.66}, {"charges": "0/-2", "above_valence_band_eV": 3.62, "below_conduction_band_eV": 3.08}]}, "structure": {"origin_choice": 2, "cell": {"a": 6.591, "c": 5.793}, "sites": [["Sc", "4a", 0, 0.75, 0.125], ["P", "4b", 0, 0.25, 0.375], ["O", "16h", 0, 0.0698, 0.2065]], "relaxed_in": "r²SCAN", "starting_structure": "a measured one from the Crystallography Open Database"}, "ground_state": {"method": "r²SCAN", "program": "our DFT code", "energy_above_hull_meV_per_atom": 0, "magnetic_order": "none"}, "notes_on_the_results": {"notes": ["VASP then ran HSE06 on five of the defect's structures and on the perfect cell, with the atoms held. Those are the states that were stable in r²SCAN or might become so, and the hybrid hasn't tested any other charge. The valence-band top is the perfect cell's highest level, moved by r²SCAN's step from its k-point to the true top, and the gap of 6.7 eV is HSE06's by our DFT code.", "As the Fermi level rises through the gap, the defect's charge goes from +1 to 0, then −2. (+1/0) lies 1.03 eV above the valence-band top and 5.66 eV below the conduction-band bottom. (0/−2) lies 3.62 eV above the valence-band top and 3.08 eV below the conduction-band bottom. It takes more than one electron at once (negative U), and there the charge −1 lies 0.18 eV higher.", "Counting from the valence-band top, the study from r²SCAN's energies, in the same gap, has (+2/+1) at 0.18 eV; (+1/0) at 1.14 eV; (0/−2) at 3.48 eV.", "At a charge of −2, it has 1 P at 1.60 Å and 1 Sc at 2.13 Å, and one O atom has moved 0.8 Å away from it. At a charge of 0, it has 1 O at 1.47 Å and 1 P at 1.57 Å. At a charge of +1, with one unpaired electron and 61% of the atoms' spin on one O, it has 1 O at 1.38 Å.", "At a charge of +2, HSE06 leaves a force of 1.6 eV/Å, net of any in the perfect cell, on an atom of a localised state that misses being stable by 0.44 eV, so that state might gain up to some tenths of an eV by relaxing.", "HSE06 often makes so wide a gap too narrow, by a few tenths of an eV or, in the widest, by over 2 eV, so levels may lie further from one edge or both than is given, and one just inside the true gap may be missed."], "on_the_method": {"known_error": "This sort of defect wasn't checked systematically, but donors' levels deeper than 0.1 eV were 0.3 eV from measured ones on average, and anion vacancies' 0.5 eV."}}, "run_times": {"this_property": ["Our DFT code, r²SCAN single point (12 atoms, 72 k-points): 6 s on 4 vCPUs (Intel Xeon Platinum 8375C).", "Our DFT code, HSE06 single point with band energies (12 atoms, 45 k-points, bands at 3 k-points): 20 s on 16 vCPUs (AMD EPYC).", "Our DFT code, r²SCAN single point with band energies (12 atoms, 192 k-points, bands at 4 k-points): 6 s on 4 vCPUs (AMD EPYC).", "Our DFT code, r²SCAN DFPT Γ-point phonons, permittivity and Born charges with their ground state (12 atoms, 72 k-points, further k-points of its own for the field's response): 12 s on 16 vCPUs (Intel Xeon).", "pydefect, finite-size charge corrections, 19 runs: 2 to 4 s each on 4 vCPUs (AMD EPYC), summing to 55 s.", "Its runs, timed or not, include those on the perfect crystal, and the semilocal search for the defect's structures."]}}